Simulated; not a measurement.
{"formula": "HoFe4Al8", "space_group": "I4/mmm", "property": "vacancy", "of": {"defect": "Ho vacancy", "charge": 0}, "method": {"name": "r²SCAN supercell, relaxed in a fixed cell", "program": "our DFT code", "known_error": "In 25 pure metals the vacancy's energy was 0.3 eV from the measured one on average and up to 1.1 eV off; no alloy or metallic compound was checked, and of magnetic compounds only two oxides, whose O vacancies were 0.3 and 0.9 eV too high."}, "notes": ["It is in a ferromagnetic supercell of 52 atoms that repeats every 10.0 Å.", "The 4f electrons of Ho are held in the core, so their moments are left out, and their number can't change beside a vacancy.", "In the compound the chemical potential of Ho is at most its element's, and wherever it is lower, the vacancy costs less by as much.", "The remaining notes are on the crystal's structure and ground state.", "Ho is calculated as trivalent, with its 4f electrons held in the core, so their moment and levels are left out. Its PAW file is pslibrary's, regenerated with an added f projector that was set by agreement with VASP.", "r²SCAN can give a metal moments that are too large, or that the real one lacks, and can choose the wrong order."], "values": {"formation_energy_with_its_atom_put_in_its_element_eV": 3.35, "the_same_with_no_atom_moved_eV": 3.93, "element_as": "hcp Ho (space group P6_3/mmc; taken without spin, though weak 5d moments would lower that metal by about 20 meV per atom in r²SCAN with 4f frozen)", "change_of_net_moment_without_4f_moments_muB": 1.3}, "structure": {"cell": {"a": 8.696, "c": 4.993}, "sites": [["Ho", "2a", 0, 0, 0], ["Fe", "8f", 0.25, 0.25, 0.25], ["Al", "8i", 0.3411, 0, 0], ["Al", "8j", 0.2781, 0.5, 0]], "relaxed_in": "r²SCAN", "starting_structure": "a calculated one from the Materials Project"}, "ground_state": {"method": "r²SCAN", "program": "our DFT code", "energy_above_hull_meV_per_atom": 0, "magnetic_order_without_4f_moments": "ferromagnetic"}, "notes_on_the_results": {"notes": ["Relaxing moves the nearest atoms: 12 Al by between 0.35 Å inwards and 0.01 Å outwards; 8 Fe by 0.03 Å outwards.", "A learned potential (PET-OMat) gave DFT its first guess, and found no other low minimum by pushing the atoms around this vacancy. From the undistorted crystal, DFT reached the same energy."]}, "run_times": {"this_property": ["The learned potential PET-OMat, relaxations of a supercell with a vacancy (51 atoms, 1 defect position): 40 s on 16 vCPUs (AMD EPYC).", "Our DFT code, r²SCAN relaxation in a fixed cell, 3 runs (3×3×3 k-mesh, spin-polarised): from 45 s (52 atoms, 4 steps) to 65 s (51 atoms, 4 steps) on 4 vCPUs, summing to 2.6 min.", "Our DFT code, r²SCAN single point, 4 runs (spin-polarised): from 17 s (13 atoms, 108 k-points) to 3.9 min (51 atoms, 192 k-points) on 4 vCPUs (Intel Xeon), summing to 5.6 min.", "Together these used 44 vCPU-minutes.", "Its runs, timed or not, include those on the perfect crystal, but not any shared ones behind its element's energy."]}}